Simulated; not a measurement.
{"property": "migration barrier of a dopant or an impurity", "host": "HfZrO4", "host_structure": "ordered ferroelectric", "guest": "Ga", "defect": "interstitial Ga", "charge": 1, "unpaired_electrons": 0, "choice_of_charge": "A rough first look in r²SCAN tried the charges +3 and +1. This one was taken as the lowest of those over part of the gap. It needn't be the stable one at a given Fermi level.", "definition": "The highest point of the lowest path that was found on which the guest can travel without end in at least one direction, counted from the defect's lowest form (a form is a relaxed local minimum), at a fixed charge and spin. As for diffusion in equilibrium, the path needn't pass through that form, though a guest that starts there has to get out of it first. The guest may take a host atom's site while that atom stays beside it (within 3.3 Å for the lowest form, unless the path has a lower one, and about 4.7 Å on the way, or 0.3 Å more in the larger cell). It leaves out the energy to form the defect, and any trapping at others.", "method": "Plane-wave PAW DFT in our DFT code, on the host's r²SCAN lattice, with the supercell fixed and all atoms free. Forms were relaxed from many starts and joined by climbing-image elastic bands, in r²SCAN at 420 eV, in 96 sites with one mean-value k-point. The search then went on from its low forms and hops in 240 sites with the Γ point. In all it took 138 relaxations and 117 bands in r²SCAN. r²SCAN's barrier is from single points on the deciding structures, at 520 eV with one mean-value k-point. HSE06's adds to each of those the change from r²SCAN to HSE06 in the 96-site cell, where both relaxed the forms and the bands. HSE06 had no search of its own. The barrier has no spin polarisation. Single points at 420 eV, with the searches' k-points, then tested the lowest form and the highest saddle against r²SCAN's triplet and, if that lay under 2.5 eV above, against a start with opposite spins. Warnings about magnetism can come from those. A charged cell has a uniform background, and no correction, which would nearly cancel in a barrier. There is no zero-point, thermal, spin–orbit or added dispersion term.", "known_errors": "Against measured barriers of interstitials, r²SCAN missed 13 in covalent semiconductors, mostly silicon, by 0.11 eV on average (at worst 0.75 too low); 5 of H, Li and He in TiO₂, SnO₂ and In₂O₃ by 0.42 eV on average (at worst 1.15 too low); and 10 loosely measured ones, most in nitrides, by 0.43 eV on average (at worst 1.15 too low). HSE06 did about as well. None was of a halogen or in HfO₂, ZrO₂ or Al₂O₃, and a measured barrier can include trapping or be along a harder direction. The search can miss a lower form or path. A second one, with other random starts and twice the effort, moved 3 of 97 barriers by over 0.1 eV. VASP, on the same structures, came within 0.02 eV of 18 r²SCAN barriers of closed-shell defects in hosts with a gap, on average, and 0.11 at worst.", "migration_barrier_eV": {"r2SCAN": 1.6, "HSE06": 1.61}, "r2SCAN_barrier_is_for_travel": "along [1 0 0]", "directions": {"about": "These are r²SCAN's as relaxed, and those by extent count from form A. Directions and planes are in the conventional cell, and stand for their equivalents, which together may span more dimensions than one path does. All but the lowest had a lighter search, and so are upper bounds.", "r2SCAN_barriers_by_extent_of_travel_eV": {"along [1 0 0]": 1.6, "within the (0 1 0) plane": 1.87, "in all three dimensions": 2.01}}, "path": {"about": "Structures and energies here are r²SCAN's as relaxed, before the final single points, and energies count from form A. A letter stands for all of a form's copies by symmetry, and a hop may be taken either way. Up to five of the lowest forms are listed, with those on the path. Other atoms than those named may lie well off their sites.", "forms": {"A": {"r2SCAN_energy_eV": 0.0, "is": "Ga between the sites. Nearest to the guest are 3 O at 1.89 to 1.99 Å and 1 O at 2.27 Å."}, "B": {"r2SCAN_energy_eV": 0.16, "is": "Ga between the sites. Nearest to the guest are 3 O at 1.88 to 2.01 Å and 2 O at 2.26 to 2.35 Å."}, "C": {"r2SCAN_energy_eV": 0.58, "is": "Ga between the sites. Nearest to the guest are 3 O at 1.90 to 2.02 Å and 1 O at 2.24 Å."}, "D": {"r2SCAN_energy_eV": 0.81, "is": "Ga 0.9 Å from a site of Hf, with a displaced Hf atom 2.4 Å from it. Nearest to the guest are 3 O at 1.87 to 1.94 Å."}, "E": {"r2SCAN_energy_eV": 0.88, "is": "Ga 0.9 Å from a site of Zr, with a displaced Zr atom 2.4 Å from it. Nearest to the guest are 3 O at 1.87 to 1.93 Å."}, "F": {"r2SCAN_energy_eV": 1.21, "is": "Ga between the sites, with a displaced O atom 2.4 Å from it. Nearest to the guest are 3 O at 1.95 to 2.01 Å."}, "G": {"r2SCAN_energy_eV": 1.29, "is": "Ga between the sites. Nearest to the guest are 3 O at 1.88 to 1.95 Å."}}, "hops": [{"hop": 1, "between": ["B", "A"], "largest_moves": "Ga by 3.2 Å", "r2SCAN_energies_along_it_eV": [0.16, 0.51, 0.73, 1.27, 1.32, 1.41, 1.43, 1.44, 1.6, 0.69, 0.0], "is_the_highest": true}, {"hop": 2, "between": ["B", "G"], "largest_moves": "O by 1.0 Å and Ga by 1.0 Å", "r2SCAN_energies_along_it_eV": [0.16, 0.41, 1.02, 1.48, 1.36, 1.29]}, {"hop": 3, "between": ["G", "F"], "largest_moves": "Ga by 1.4 Å", "r2SCAN_energies_along_it_eV": [1.29, 1.48, 1.57, 1.35, 1.21]}, {"hop": 4, "between": ["A", "F"], "largest_moves": "Ga by 1.4 Å and O by 1.2 Å", "r2SCAN_energies_along_it_eV": [0.0, 0.26, 0.55, 0.85, 1.24, 1.21]}], "a_sequence_of_hops_that_repeats": [1, 2, 3, 4], "at_the_highest_saddle": "Nearest to the guest are 3 O at 1.84 to 2.03 Å and 1 O at 2.26 Å."}, "r2SCAN_as_relaxed_by_sites_in_the_supercell_eV": {"96": 1.59, "240": 1.6, "96, for the larger cell's form and saddle": 1.59}, "structures": {"about": "The cells are the host's r²SCAN ones. The atoms are those within 4.5 Å of the guest, in Å from it, as r²SCAN relaxed them. The saddle needn't lie beside the lowest form.", "space_group": "Pc (7)", "conventional_cell_ang": [[5.079, 0.0, 0.0], [0.0, 5.051, 0.0], [-0.016, 0.0, 5.266]], "supercell_ang": [[10.173, -10.103, -5.266], [-10.173, -10.103, 5.266], [-5.046, -10.103, -10.531]], "lowest_form": ["Ga 0.00 0.00 0.00", "O -1.12 1.01 -1.13", "O -1.29 -1.24 0.86", "O -0.54 1.24 1.46", "O 1.24 -1.44 1.24", "O 1.84 1.45 0.30", "Zr 2.52 -0.41 -0.55", "Hf -0.03 2.65 -0.20", "O -1.32 -1.63 -1.73", "Hf 0.01 -0.41 2.71", "Hf 0.02 -2.76 -0.18", "Hf 0.04 -0.40 -2.81", "Zr -2.79 -0.35 -0.55", "O 1.31 -1.96 -1.67", "O 1.82 0.60 -2.34", "O 1.80 0.64 3.03", "O -3.37 1.33 0.41", "O 1.26 3.39 -1.58", "O -0.70 1.30 -3.69", "Zr 2.48 2.33 2.11", "O -1.33 3.73 0.92", "O -0.76 -3.70 1.56", "O -1.28 3.47 -1.77", "O 3.78 -1.35 0.89", "O 1.21 3.80 1.07", "Zr -2.63 2.35 2.15", "O 1.80 -3.73 0.35", "O -3.42 0.63 -2.30", "O -1.31 -1.76 3.56", "O -3.87 -1.35 1.07", "Zr -2.59 -2.73 2.13", "Zr 2.55 -2.77 2.19", "O -0.78 0.68 4.23", "O 1.24 -1.71 3.83", "O -3.28 0.62 2.98"], "highest_saddle": ["Ga 0.00 0.00 0.00", "O -0.51 0.77 -1.59", "O -1.20 -1.60 -0.10", "O -0.42 1.67 1.07", "O 1.58 -1.51 0.58", "O 1.97 1.37 -0.25", "Hf 0.47 -0.26 2.36", "Hf 0.21 2.66 -0.77", "Zr -2.52 -0.39 -1.23", "Hf 0.36 -2.88 -0.76", "O 1.45 -1.65 -2.09", "Zr 2.82 -0.33 -1.08", "O -1.12 -1.52 -2.56", "O -3.01 1.36 -0.25", "O 2.24 0.70 2.47", "Hf 0.25 -0.32 -3.47", "O -0.98 -1.68 2.91", "O 2.06 0.67 -2.87", "Zr -2.32 2.38 1.55", "O -0.60 0.81 3.69", "Zr -2.28 -2.69 1.49", "O -3.62 -1.32 0.45", "O -0.48 -3.74 0.98", "O -3.05 0.67 2.38", "Zr 2.77 2.42 1.50", "O 1.62 -1.73 3.27", "O -1.07 3.91 0.30", "O 1.49 3.82 0.45", "O -1.04 3.39 -2.35", "Zr 2.85 -2.74 1.60", "O 4.09 -1.32 0.28", "O 1.52 3.41 -2.16", "O -3.09 0.67 -2.93", "O 2.10 -3.79 -0.21"]}, "warnings_in_any_run_including_those_set_aside": {"cutoff_below_recommended": "The cutoff of 420 eV is below the recommended 500 eV.", "changed_orbitals": "An atom's p, d or f electrons moved to other orbitals or atoms between two SCF runs.", "neb_electronic_states": "The barrier may be based on energies from two different electronic states.", "neb_end_point": "The last end point is at least 1.231 eV higher than another geometry on the same side of the energy maximum, so the barrier from this end point is underestimated.", "lost_moment": "An atom or the cell lost its initial magnetic moment."}, "run_times": ["a first look at one charge, with several r²SCAN relaxations side by side, in our DFT code (97 atoms): 403 s on 16 vCPUs (AMD EPYC).", "a stretch of the search, which is many r²SCAN relaxations and elastic bands, in our DFT code, 5 runs (97 to 241 atoms): 4,261 to 6,435 s each on 16 vCPUs (AMD EPYC).", "r²SCAN single point, in our DFT code, 2 runs (97 atoms): 28 to 29 s each on 16 vCPUs (AMD EPYC).", "r²SCAN single point, at the higher cutoff and on the finer mesh, in our DFT code, 5 runs (241 atoms): 96 to 127 s each on 16 vCPUs (AMD EPYC).", "relaxations in r²SCAN and then in HSE06, in our DFT code, 2 runs (97 atoms): 165 to 172 s each on 16 vCPUs (AMD EPYC).", "elastic bands in r²SCAN and then in HSE06, with their ends' relaxations, in our DFT code, 3 runs (97 atoms): 662 to 1,727 s each on 16 vCPUs (AMD EPYC).", "HSE06 single point, in our DFT code (97 atoms): 95 s on 16 vCPUs (AMD EPYC).", "r²SCAN single points that test a closed shell against spin-polarised states, in our DFT code (241 atoms): 372 s on 16 vCPUs (AMD EPYC).", "r²SCAN and HSE06 single points that test a closed shell against spin-polarised states, in our DFT code, 2 runs (97 atoms): 496 to 536 s each on 16 vCPUs (AMD EPYC)."]}